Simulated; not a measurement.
{"formula": "AcCr3(BO3)4", "space_group": "R32", "property": "electric field gradients and quadrupole couplings", "method": {"name": "r²SCAN+U (U = 1 eV on Cr)", "program": "dft", "known_error": "In our tests on 74 crystals, none a known magnet or with a U, 83 quadrupole couplings lay typically 10% from the measured ones, but small ones can be far off, and in four salts with nearly degenerate d orbitals Fe's Mössbauer splittings were mostly 1.6 to 3 times too large."}, "notes": ["The gradients are for atoms at rest. Vzz is the tensor's principal value of largest size. A coupling is the size of eQVzz/h, for the isotope's tabulated quadrupole moment Q (Stone, IAEA, INDC(NDS)-0833, 2021). A site's number counts its element's sites in the structure's order.", "We haven't compared a gradient at Ac with measurement, so the known error doesn't cover it.", "The gradients are those of the magnetic state, whose order, uneven filling of the orbitals or slight distortion can give a site a gradient or an asymmetry that the structure's symmetry forbids. Where it makes a site's atoms differ, the largest is given. An NQR line leaves out the hyperfine field of that order, which would split it.", "The values leave out spin–orbit coupling.", "The remaining notes are on the crystal's structure and ground state.", "In our tests on oxides, the gap in r²SCAN with a U missed measured ones by 0.5 eV on average, and was about as often too wide as too narrow.", "r²SCAN+U can choose the wrong magnetic order, or give one to a crystal that really has none."], "caution": "Some of these results are doubtful; see the notes after them.", "values": {"sites": {"Cr": {"Vzz_1e21_V_per_m2": 1.4, "asymmetry": 0.23, "isotope": "53Cr", "quadrupole_coupling_size_MHz": 5.09, "highest_NQR_line_MHz": 2.57}, "Ac": {"Vzz_1e21_V_per_m2": -14.7, "asymmetry": 0.0}, "B1": {"Vzz_1e21_V_per_m2": 2.82, "asymmetry": 0.0, "Vzz_axis": "along c", "isotope": "11B", "quadrupole_coupling_size_MHz": 2.76, "highest_NQR_line_MHz": 1.38}, "B2": {"Vzz_1e21_V_per_m2": 2.66, "asymmetry": 0.14, "Vzz_axis": "at 87° to its shortest bond (to O)", "isotope": "11B", "quadrupole_coupling_size_MHz": 2.61, "highest_NQR_line_MHz": 1.31}, "O1": {"Vzz_1e21_V_per_m2": -5.97, "asymmetry": 0.92, "isotope": "17O", "quadrupole_coupling_size_MHz": 3.69, "highest_NQR_line_MHz": 0.99}, "O2": {"Vzz_1e21_V_per_m2": -9.2, "asymmetry": 0.49, "isotope": "17O", "quadrupole_coupling_size_MHz": 5.69, "highest_NQR_line_MHz": 1.64}, "O3": {"Vzz_1e21_V_per_m2": 7.1, "asymmetry": 0.87, "isotope": "17O", "quadrupole_coupling_size_MHz": 4.4, "highest_NQR_line_MHz": 1.19}}}, "structure": {"cell": {"a": 9.61, "c": 7.658}, "sites": [["Cr", "9d", 0.5578, 0, 0], ["Ac", "3a", 0, 0, 0], ["B", "3b", 0, 0, 0.5], ["B", "9e", 0.4382, 0, 0.5], ["O", "9e", 0.5837, 0, 0.5], ["O", "9e", 0.8553, 0, 0.5], ["O", "18f", 0.0321, 0.223, 0.1929]], "relaxed_in": "r²SCAN+U (U = 1 eV on Cr)", "starting_structure": "a calculated one from the Alexandria database"}, "ground_state": {"method": "r²SCAN+U", "program": "dft", "energy_above_hull_meV_per_atom": 23, "magnetic_order": "ferrimagnetic", "kind_of_order_is_decided_in_this_method": false}, "notes_on_the_results": {"notes": ["By Löwdin's projections, B1's p orbital along the axis of Vzz holds 0.49 electrons, and the two across it 0.63 each on average; B2's p orbital along the axis of Vzz holds 0.52 electrons, and the two across it 0.64 each on average. These counts move charge from anions to cations, so they compare only between sites with like neighbours, and to about 0.03 electron. In our tests an imbalance of under 0.2 electron followed the gradient poorly.", "Where the asymmetry is near 1, Vzz's sign and axis say little.", "The remaining notes are on the crystal's structure and ground state.", "The magnetic order is undecided, since the lowest states are too close to rank with confidence.", "The gap depends on the order: in r²SCAN+U and on the same k-points, another state, with a net moment of 9.0 μB per formula unit, has a gap that is 0.32 eV narrower."]}, "run_times": {"this_property": ["r²SCAN+U single point with electric field gradients (20 atoms, 256 k-points, spin-polarised): 33 s on 16 vCPUs (AMD EPYC).", "r²SCAN+U single point (20 atoms, 256 k-points, spin-polarised): 80 s on 16 vCPUs (Intel Xeon).", "Together these used 30 vCPU-minutes."]}}